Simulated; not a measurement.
{"formula": "Rb2Li2GeO4", "space_group": "P-1", "property": "dielectric response", "method": {"name": "r²SCAN perturbation theory, at 0 K", "program": "dft", "known_error": "In our tests against measurements, in r²SCAN, electronic permittivities of main-group and closed-shell compounds were typically 4% too high (65 crystals), and static ones under 20 were 4% off (85, mostly measured at room temperature)."}, "notes": ["The indices and the reflectance, at normal incidence, hold well below the gap and above the vibrations, and the polarisability is by Clausius and Mossotti's relation. A single permittivity is a mean over directions, and the single index and the reflectance follow from the mean electronic permittivity. The principal indices are listed lowest first, and the birefringence is their spread.", "Tensors have x along a and y in the plane of a and b, and a Born tensor is that of the atom at its site's listed position, with a row for each direction of the field. An element's sites are numbered in the structure's order.", "The listed frequencies are harmonic, at Γ and transverse, with each degenerate set given once. Stability away from Γ wasn't calculated.", "The remaining notes are on the crystal's structure and ground state.", "The gap in r²SCAN is typically 20 to 30% too narrow, by our tests."], "values": {"static_permittivity": 8.5, "electronic_permittivity": 2.74, "ionic_permittivity": 5.77, "refractive_index": 1.65, "principal_refractive_indices": [1.639, 1.658, 1.665], "birefringence": 0.026, "reflectance_below_the_gap": 0.061, "electronic_polarisability_Å3_per_formula_unit": 11.8, "static_permittivity_tensor": [[8.28, 0.37, -0.83], [0.37, 7.8, 0.53], [-0.83, 0.53, 9.44]], "electronic_permittivity_tensor": [[2.75, -0.01, 0.01], [-0.01, 2.7, 0.02], [0.01, 0.02, 2.76]], "born_charges_e": [{"site": "Rb1", "mean": 1.27, "tensor": [[1.27, 0, -0.01], [-0.01, 1.3, 0], [-0.02, 0.02, 1.23]]}, {"site": "Rb2", "mean": 1.19, "tensor": [[1.23, -0.07, 0], [-0.07, 1.17, 0.04], [-0.01, -0.02, 1.16]]}, {"site": "Li1", "mean": 0.98, "tensor": [[1.18, -0.06, -0.02], [0, 0.8, -0.11], [-0.02, -0.13, 0.95]]}, {"site": "Li2", "mean": 0.96, "tensor": [[0.75, 0, -0.02], [0.03, 1.09, -0.02], [0.06, 0.09, 1.03]]}, {"site": "Ge", "mean": 2.7, "tensor": [[2.71, 0.06, -0.03], [0.09, 2.53, 0], [0.01, 0.01, 2.87]]}, {"site": "O1", "mean": -1.81, "tensor": [[-2.2, 0.15, -0.38], [0.13, -1.45, 0.13], [-0.35, 0.09, -1.77]]}, {"site": "O2", "mean": -1.75, "tensor": [[-1.57, -0.07, 0.15], [-0.06, -1.53, 0.22], [0.14, 0.26, -2.16]]}, {"site": "O3", "mean": -1.77, "tensor": [[-1.71, 0.28, 0.24], [0.29, -1.92, -0.32], [0.17, -0.32, -1.69]]}, {"site": "O4", "mean": -1.76, "tensor": [[-1.65, -0.3, 0.06], [-0.38, -2.0, 0.06], [0.02, -0.01, -1.62]]}], "infrared_active_frequencies_cm-1": [64, 76, 85, 98, 105, 120, 176, 197, 213, 298, 302, 322, 353, 361, 388, 425, 466, 494, 523, 559, 646, 694, 725, 759], "permittivity_that_each_adds": [0.72, 1.01, 0.45, 0.67, 0.71, 0.37, 0.03, 0.04, 0.08, 0.07, 0.19, 0.14, 0.1, 0.12, 0.15, 0.05, 0.18, 0.07, 0.04, 0.16, 0.18, 0.14, 0.1, 0.02], "other_optical_frequencies_cm-1": [59, 64, 74, 80, 96, 111, 118, 141, 151, 184, 196, 231, 294, 298, 325, 345, 372, 405, 418, 434, 478, 576, 613, 661, 709, 735, 766], "highest_polar_longitudinal_frequency_cm-1": 793}, "structure": {"cell": {"a": 5.596, "b": 5.727, "c": 8.802, "alpha": 83.55, "beta": 74.19, "gamma": 85.35}, "sites": [["Rb", "2i", 0.0275, 0.1505, 0.2695], ["Rb", "2i", 0.2867, 0.7236, 0.0217], ["Li", "2i", 0.195, 0.5898, 0.4203], ["Li", "2i", 0.4273, 0.1836, 0.4392], ["Ge", "2i", 0.3556, 0.3148, 0.7235], ["O", "2i", 0.1327, 0.3595, 0.6103], ["O", "2i", 0.2285, 0.2015, 0.9179], ["O", "2i", 0.401, 0.8673, 0.3916], ["O", "2i", 0.4874, 0.4284, 0.2779]], "relaxed_in": "r²SCAN", "starting_structure": "a calculated one from the Materials Project"}, "ground_state": {"method": "r²SCAN", "program": "dft", "energy_above_hull_meV_per_atom": 0, "magnetic_order": "none"}, "notes_on_the_results": {"notes": ["Of the 5.77 that the ions add to the mean permittivity, 1.01 comes from the vibration at 76 cm⁻¹ (kinetic energy 69% Rb, 16% O and 13% Ge), 0.72 from that at 64 cm⁻¹ (88% Rb) and 0.71 from that at 105 cm⁻¹ (50% Rb, 24% O and 21% Ge). The polar vibrations' mean frequency, weighted by what each adds and taken over inverse squares, is 100 cm⁻¹.", "The lowest optical vibration's kinetic energy is 97% Rb, and the highest one's 80% O and 20% Ge.", "The structure's symmetry forbids piezoelectricity."]}, "run_times": {"this_property": ["r²SCAN DFPT Γ-point phonons, permittivity and Born charges with their ground state (18 atoms, 36 k-points, further k-points of its own for the field's response): 2.2 min on 4 vCPUs (Intel Xeon 6975P-C)."]}}